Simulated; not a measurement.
{"title": "On bare CoO(100), WCl₆ converts the oxide: one Co atom leaves with Cl ligands, and the rest of the reagent stays", "sort": "conversion", "process": "A model of a step in thermal atomic layer etching. Materials and reagents are varied systematically, so this pair needn't be a known or workable etch.", "surface": "bare CoO(100). The reacting atom is one of the top Co atoms, chosen for its low coordination. It starts with 5 O as neighbours.", "notation": "Each energy is that of its equation's right side less the left, so it's negative where energy is released. What isn't in square brackets is a gas.", "series": [{"series": "On oxides, WCl₆ converts the oxide: a metal atom leaves with Cl ligands, and the rest of the reagent stays", "what_changes": "the surface", "here": "bare CoO(100)"}, {"series": "On the (100) face of a rock-salt oxide, WCl₆ converts the oxide: a metal atom leaves with Cl ligands, and the rest of the reagent stays", "what_changes": "the compound", "here": "CoO"}, {"series": "On bare CoO(100), a reagent converts the oxide: one Co atom leaves with Cl ligands, and the rest of the reagent stays", "what_changes": "the reagent", "here": "WCl₆"}], "method": {"slab": "The slab was cut from the crystal, at r²SCAN+rVV10's lattice, as a stoichiometric and nonpolar one whose ending the learned potential PET-MAD chose. Both its sides were relaxed in r²SCAN+rVV10 before its lowest atoms were held. Its ions start in high spin, in an antiferromagnetic order. The searches for lower electronic states keep that order, and no Hubbard U is used. For this record DFT relaxed all but the 32 held atoms of the slab's 128 (Co₆₄O₆₄), in a periodic cell of 11.94 by 12.27 Å at 76° (1.42 nm²) that is 25 Å high.", "dft": "Plane-wave PAW DFT in our DFT code, with a cutoff of 570 eV (around which the plane waves fade out), the Γ point alone, Gaussian smearing of 0.02 eV and a dipole correction. Each gas is one molecule in a box, at the same cutoff. Structures were converged on r²SCAN+rVV10's own forces, to 0.03 eV/Å unless a doubt says otherwise, by our optimiser, in which a learned potential only chooses the next point. Each energy is then a single point with a search for lower electronic states, magnetic ones included. The values in HSE06-D3(BJ), rev-vdW-DF2 and RPBE are such single points on r²SCAN+rVV10's structures, and not those methods' own minima or saddles. RPBE has no dispersion term, so can put a state that dispersion binds, as it does a large adsorbed molecule, far too high.", "search": "Each changed surface was searched with the potential PET-MAD-S 1.6, learned from r²SCAN without spin, with D3(BJ) added, in 432 relaxations from random starts, short hot dynamics, ligands placed anew and hops of anions. That potential was shown Mg in place of Co. The lowest forms were then annealed and ranked again by a second learned potential, for further starts. Only forms in which every ligand is whole and bonded to some metal atom or the new centre, and no other metal atom has moved by over 1.6 Å, were counted. Those counts include a deeper search, from new starts and with more moves of anions, for the surface with 1 W in place of its Co atom, and 4 Cl adsorbed. Molecules' shapes and spins were searched with the learned potential OrbMol-v2. DFT relaxed the lowest one or few of each, and its own lowest is given. A lower form may exist."}, "known_errors": ["This sort of step hasn't been checked against measurements on surfaces.", "A search with twice the effort and another seed led DFT to a form of one of the changed surfaces over 0.1 eV lower in 11 of 46 repeated cases (by up to 1.33 eV). Those repeats were made without any deeper search. On halides, slabs with 1.5 to 2.1 times the atoms changed 12 cases' energies by 0.076 eV on average (2.1% of their mean size), and by at most 0.22. VASP, on the same structures and where it found the same total moments, changed 26 cases' energies by 0.035 eV on average (1.3% of their mean size), and by at most 0.18. A finer k-mesh changed 24 cases' energies by 0.007 eV on average (0.2% of their mean size), and by at most 0.08.", "With two or more ligands on the atom, one search alone can miss a far lower form. ", "Molecules and crystals passed our check of the changes between like cases, against measured or tabulated enthalpies, which include the vibrations that these energies lack. r²SCAN+rVV10's mean errors, with their shares of the enthalpies' mean size, were 0.17 eV (5%) for 19 sublimations of halides, 0.10 eV (9%) for 13 gaseous dimers and adducts, 0.31 eV (33%) for 9 gas reactions that each exchange two to four F for Cl (half of it from InF₃ alone) and 0.33 eV (35%) for 4 reactions that form gaseous acetylacetonates. In the first two groups its values mostly lie above the enthalpies. On r²SCAN+rVV10's structures the four shares were 4, 8, 50 and 52% in HSE06-D3(BJ); 11, 10, 39 and 46% in rev-vdW-DF2; 43, 42, 41 and 53% in RPBE; 4, 5, 35 and 24% in ωB97M-V.", "Energies are electronic ones, extrapolated to no smearing, with no zero-point, thermal or entropy terms and no spin–orbit coupling. They hold for this slab and coverage, and the slab's size wasn't varied for this case.", "These are differences between minima. No barrier was calculated, nor any decomposition of the ligands, and each gas is the one written molecule, though some would condense or form larger ones.", "A conversion counts from the free reagent and the bare surface, so it includes the binding of all that stays. The merely adsorbed reagent may lie far lower, so a negative value doesn't show that the oxide is etched."], "values": [{"quantity": "energy of the conversion", "definition": "[the starting surface] + WCl₆ → [the surface with 1 W in place of its Co atom, and 4 Cl adsorbed] + CoCl₂", "eV": {"r²SCAN+rVV10": -3.63, "HSE06-D3(BJ)": -3.45, "rev-vdW-DF2": -3.89, "RPBE": -3.09}, "agreement": "The 3 methods with dispersion agree on the sign, and span 0.44 eV, or 12% of r²SCAN+rVV10's value. RPBE, without dispersion, has the same sign as r²SCAN+rVV10."}], "notes": ["In rev-vdW-DF2 a slab has next to no gap where r²SCAN+rVV10 gives it one, so those values are less sure.", "HSE06-D3(BJ)'s values are less sure, since the program warned of the starting surface and the surface with 1 W in place of its Co atom, and 4 Cl adsorbed (dispersion reference change).", "D3's coefficients for Co switch near these structures, by a step of about 0.08 eV for each such atom, so HSE06-D3(BJ)'s values, and any that build on them, are less sure."], "states": {"about": "All of these are r²SCAN+rVV10's, unless a key names another method. An atom's number is its place in the cell, and a bonded neighbour is any atom within about 1.3 times the sum of the covalent radii. Atoms' moments are Hirshfeld's. A slab's gap and edges are those of the whole thin slab at its k-points, surface states and underside included, so they aren't the material's own. Where a molecule has no bound empty level, its LUMO is a state of its box. The dipole is the whole cell's, and is positive where its positive end is on top. Numbers differ from state to state. Positions are those of the reacting atom, its ligands and their bonded neighbours, or of the atoms around a vacancy, with the vacuum along +z.", "each": [{"state": "the starting surface", "formula": "Co₆₄O₆₄", "bonded_neighbours_Å": {"Co55": "O103 2.09, O106 2.09, O81 2.10, O108 2.12, O105 2.12"}, "bonds_that_tie_it_to_the_surface_Å": {"Co55": [2.09, 2.09, 2.1, 2.12, 2.12]}, "bader_charges_e": {"Co55": 1.3}, "moments_muB": {"cell": 0.0, "Co55": 2.58, "sizes on the other Co": "2.53 to 2.58"}, "gap_eV": {"r²SCAN+rVV10": 1.05, "HSE06-D3(BJ)": 3.11}, "band_edges_from_the_vacuum_eV": {"r²SCAN+rVV10": {"highest_filled": -4.02, "lowest_empty": -2.96}, "HSE06-D3(BJ)": {"highest_filled": -5.07, "lowest_empty": -1.96}}, "dipole_e_Å": -0.01, "positions_Å": "Co55 2.99 6.04 12.30; O81 2.99 5.98 10.21; O103 1.49 7.51 12.33; O105 1.49 4.53 12.33; O106 4.48 7.51 12.33; O108 4.48 4.53 12.33"}, {"state": "WCl₆", "formula": "WCl₆", "bonded_neighbours_Å": {"W1": "Cl2 2.29, Cl6 2.29, Cl4 2.29, Cl7 2.29, Cl5 2.29, Cl3 2.29"}, "bader_charges_e": {"W1": 2.55, "Cl7": -0.42}}, {"state": "the surface with 1 W in place of its Co atom, and 4 Cl adsorbed", "formula": "Co₆₃WO₆₄Cl₄", "other_starts_relaxed_by_dft_lie_higher_by_eV": [0.02, 0.02, 0.25], "bonded_neighbours_Å": {"W128": "O102 1.83, O104 1.86, O105 1.91, O107 2.09, O80 2.12, Cl129 2.27"}, "bonds_that_tie_it_to_the_surface_Å": {"W128": [1.83, 1.86, 1.91, 2.09, 2.12]}, "ligands'_bonds_to_metal_atoms_Å": ["Cl: Cl129–W128 2.27", "Cl: Cl130–Co50 2.37, Cl130–Co52 2.35", "Cl: Cl131–Co50 2.37, Cl131–Co54 2.36", "Cl: Cl132–Co49 2.40, Cl132–Co55 2.33"], "bader_charges_e": {"W128": 2.92, "Cl129": -0.49, "Cl130": -0.63, "Cl131": -0.63, "Cl132": -0.63, "sum over the ligands": -2.38}, "moments_muB": {"cell": -3.0, "W128": -0.06, "sizes on the other Co": "2.51 to 2.59"}, "gap_eV": {"r²SCAN+rVV10": 0.85, "HSE06-D3(BJ)": 2.26}, "band_edges_from_the_vacuum_eV": {"r²SCAN+rVV10": {"highest_filled": -5.31, "lowest_empty": -4.46}, "HSE06-D3(BJ)": {"highest_filled": -6.43, "lowest_empty": -4.17}}, "dipole_e_Å": -1.05, "positions_Å": "Co49 5.96 8.99 12.47; Co50 -0.79 6.01 13.33; Co52 -0.06 9.01 12.49; Co54 -0.04 3.06 12.48; Co55 3.06 9.36 12.86; O80 3.00 6.00 10.38; O102 2.07 7.55 12.41; O104 1.86 4.62 12.28; O105 4.63 7.09 12.24; O107 4.49 4.51 12.26; W128 3.07 6.02 12.49; Cl129 3.20 5.83 14.75; Cl130 0.02 7.88 14.54; Cl131 -0.05 4.14 14.58; Cl132 4.68 9.02 14.50"}, {"state": "CoCl₂", "formula": "CoCl₂", "bonded_neighbours_Å": {"Co1": "Cl2 2.06, Cl3 2.06"}, "bader_charges_e": {"Co1": 1.06, "Cl2": -0.53, "Cl3": -0.53}, "moments_muB": {"molecule": 3.0, "Co1": 2.58, "Cl2": 0.21, "Cl3": 0.21}, "homo_lumo_gap_eV": {"r²SCAN+rVV10": 1.79, "HSE06-D3(BJ)": 4.3}, "positions_Å": "Co1 8.00 8.01 8.01; Cl2 9.47 9.05 7.00; Cl3 6.54 6.96 9.01"}]}, "run_times": ["r²SCAN+rVV10 relaxation in our DFT code, with the learned potential PET-MAD choosing the steps, 5 runs (128 to 132 atoms): 1,036 to 9,345 s each on 16 vCPUs (AMD EPYC, Intel Xeon).", "r²SCAN+rVV10 single point in our DFT code, with a search for lower electronic states, 5 runs (128 to 132 atoms): 737 to 5,769 s each on 16 vCPUs (AMD EPYC, AMD EPYC 9755, Intel Xeon, Intel Xeon 6975P-C).", "search for low forms with the learned potential PET-MAD and D3(BJ), 4 runs (129 to 132 atoms): 1,459 to 2,916 s each on 16 vCPUs (AMD EPYC).", "search for low forms with the learned potential PET-MAD and D3(BJ) (128 atoms): 2,340 s on 32 vCPUs (AMD EPYC).", "rev-vdW-DF2 single point in our DFT code, with a search for lower electronic states, 2 runs (128 to 132 atoms): 273 to 334 s each on 16 vCPUs (AMD EPYC).", "RPBE single point in our DFT code, with a search for lower electronic states, 2 runs (128 to 132 atoms): 866 to 1,125 s each on 16 vCPUs (AMD EPYC).", "HSE06-D3(BJ) single point in our DFT code, with a search for lower electronic states (128 atoms): 78 s on one H200.", "search for a molecule's low forms with the learned potential OrbMol-v2, 2 runs (3 to 7 atoms): 11 to 17 s each on 8 vCPUs (AMD EPYC, Intel Xeon).", "r²SCAN+rVV10 relaxation of a molecule in our DFT code, with the learned potential OrbMol-v2 choosing the steps, 2 runs (3 to 7 atoms): 18 to 84 s each on 16 vCPUs (AMD EPYC).", "r²SCAN+rVV10 single point of a molecule in our DFT code, with a search for lower electronic states, 2 runs (3 to 7 atoms): 52 to 79 s each on 8 vCPUs (AMD EPYC).", "rev-vdW-DF2 single point of a molecule in our DFT code, with a search for lower electronic states, 2 runs (3 to 7 atoms): 26 to 40 s each on 8 vCPUs (AMD EPYC).", "RPBE single point of a molecule in our DFT code, with a search for lower electronic states, 2 runs (3 to 7 atoms): 12 to 25 s each on 8 vCPUs (AMD EPYC).", "HSE06-D3(BJ) single point of a molecule in our DFT code, with a search for lower electronic states, 2 runs (3 to 7 atoms): 8 to 17 s each on one H200.", "ωB97M-V single point of a molecule in our DFT code, with a search for lower electronic states, 2 runs (3 to 7 atoms): 18 to 27 s each on one H200.", "anneals by molecular dynamics, and relaxations with a learned potential, and not DFT (132 atoms): 111 s on one shared H100.", "HSE06-D3(BJ) single point in our DFT code, with a search for lower electronic states (132 atoms): 174 s on one H100."]}